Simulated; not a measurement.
{"formula": "Ba2PdP2", "space_group": "C2/m", "property": "optical response and colour of a metal", "method": {"name": "r²SCAN+rVV10", "program": "dft", "known_error": "In our tests on 21 metals, its reflectance near 633 nm missed the measured one by 4 percentage points in the median, but by 19 to 28 in copper, TiN and AuAl₂, and in an earlier test by 38 in VN."}, "notes": ["The spectrum is that of independent particles, without local fields or spin–orbit coupling. The free electrons' damping isn't calculated, but taken as 0.1 eV. The transitions between bands are smeared by 0.1 eV, and their lifetimes, which would smooth peaks and dips, are left out.", "A reflectance is a flat surface's at normal incidence, and the colour is that of its mirror reflection in daylight. They and ε are means over polarisations. The film is free-standing and has that mean ε, and the sunlight is AM1.5G. The sphere is far smaller than the wavelength, and a value for a range is a mean over photon energy. The dip is the lowest clear local minimum from 390 to 750 nm, and its place is only rough.", "The lowest plasmon is taken as the first energy at which ε₁ rises through zero with an ε₂ under 2, or under 5 if that zero is sharp. The strongest peak of energy loss can lie far higher. Over 8 eV ε₁ often grazes zero, so the plasmon can be many eV wide, and another zero could have counted. Its energy hasn't been tested against measurement."], "structure": {"cell": {"a": 11.837, "b": 4.18, "c": 11.245, "beta": 107.97}, "sites": [["Ba", "4i", 0.0871, 0, 0.4036], ["Ba", "4i", 0.2974, 0, 0.8585], ["Pd", "4i", 0.4317, 0, 0.1746], ["P", "4i", 0.0331, 0, 0.9165], ["P", "4i", 0.3511, 0, 0.3497]], "relaxed_in": "r²SCAN+rVV10", "starting_structure": "a calculated one from the Alexandria database"}, "values": {"unscreened_plasma_energy_of_free_electrons_eV": 2.0, "least_unscreened_plasma_energy_over_polarisations_eV": 0.95, "polarisation_of_plasmon_and_onset": "in the direction in which the crystal conducts best", "lowest_plasmon_eV": 11.41, "interband_onset_eV": null, "reflectance_percent": {"450 nm": 33, "550 nm": 29, "633 nm": 34, "650 nm": 34}, "permittivity_at_633_nm": {"ε1": 4.7, "ε2": 8.4}, "dip_in_reflectance": {"wavelength_nm": 560, "reflectance_percent": 29}, "interband_ε2": {"0.5 eV": 18, "0.75 eV": 11, "1 eV": 14, "1.25 eV": 7.0, "1.5 eV": 7.7, "2 eV": 8.0, "3 eV": 7.8, "5 eV": 6.5}, "colour_CIELAB": {"L*": 62, "a*": 4, "b*": -3, "C*": 5}, "sunlight_absorbed_by_an_opaque_piece_percent": 63, "daylight_through_a_10_nm_film_percent": 50, "width_of_hyperbolic_range_eV": 0.38, "absorption_of_a_small_sphere_in_water_um2_per_um3": {"400 to 700 nm": 14, "700 to 1350 nm": 8.0}, "mean_interband_ε2_from_800_to_2500_nm": 11}, "ground_state": {"method": "r²SCAN+rVV10", "program": "dft", "energy_above_hull_meV_per_atom": 58, "magnetic_order": "none"}, "notes_on_the_results": {"notes": ["The free electrons' plasma energy is 2.00 eV (3.1 along b, 1.1 at 17° from a and 1.0 at 35° from c). The plasmon is given for light polarised in the direction in which the crystal conducts best. That polarisation's ε₁ first rises through zero at 1.26 eV, but with an ε₂ of 5.1 that is too damped to count as a plasmon. The lowest zero that is sharp, or has little loss, is the plasmon at 11.41 eV.", "Up to 8 eV, the mean ε₂ of the transitions between bands has local peaks of 10 at 1.7 eV and 8.5 at 3.6 eV. For light polarised in the direction in which the crystal conducts best, the ε₂ of the transitions between bands is already over 1 at 0.3 eV, the lowest energy that is looked at, so no onset is given. A clear window, in which it stays under 1 just above the plasmon, is looked for only where the plasmon lies under 5 eV.", "At 633 nm, by axis, ε is 1.6 + 6.8i along b, 4.5 + 13i at 11° from c and 8.1 + 5.4i at 29° from a. Depending on the polarisation, the reflectance runs from 28 to 42%, a contrast of 14 points.", "Between 0.5 and 5 eV, a small sphere of it in water absorbs with its most prominent peak at 1.24 eV, where its cross-section for each volume is 11 μm² per μm³ and ε is −0.61 + 5.1i for the polarisation that absorbs most. By 5 eV that cross-section has risen further, to 49. The sphere's plasmon needs ε₁ near −3.5 and a small ε₂.", "From 0.67 eV to 1.05 eV the crystal is hyperbolic: ε₁ is negative for one polarisation and positive for another, and in both larger in size than ε₂. The loss matters least at 0.88 eV, where ε is −14 + 11i along b and 8.6 + 3.4i at 44° from a. Its lower end is set by the negative ε₁, and just beyond it ε is −26 + 26i along b. Its upper end is set by the negative ε₁, and just beyond it ε is −6.1 + 6.3i along b."]}, "run_times": {"this_property": ["r²SCAN+rVV10 single point with independent-particle optics (10 atoms, 240 k-points, 152 bands, k·p interpolation between the k-points): 70 s on 16 vCPUs (Intel Xeon)."]}}